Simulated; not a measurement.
{"reaction": "[Cu(CH₂N₅)₂(H₂O)₃] + e⁻ ⇌ [Cu(CH₂N₅)₂]⁻ + 3 H₂O", "what": "Reduction of Cu(II) with 2 × 5-aminotetrazolate, at a net charge of 0, to Cu(I), with no proton", "ligand": {"name": "5-aminotetrazolate", "as_a_neutral_molecule": "CH₃N₅", "SMILES_without_its_movable_protons,_and_with_its_donors_numbered": "Nc1[n-:1][n:2][n:3][n:4]1"}, "about": "An equilibrium in water at 25 °C and infinite dilution, of the sort that decides what wet etches, cleans and polishes dissolve and keep in solution. A complex here has one central atom, and is given in its lowest form found, with whatever number of bound waters that has. Ions and ligands are crossed to fill series, so many of these species would really precipitate, polymerise or react further, or form too slowly to be seen, and none of that is considered.", "series": ["Reduction of M(II) with 2 × 5-aminotetrazolate, at a net charge of 0, to M(I), with no proton", "Reduction of Cu(II) with 2 × L, at a net charge of 0, to Cu(I), with no proton", "Reduction of Cu(II) with n × 5-aminotetrazolate, at a net charge of +2 − n, to Cu(I), with no proton", "Reduction of Cu(II) with 2 × 5-aminotetrazolate, at a net charge of q, to Cu(I), with no proton"], "method": {"solvent": "There are two models of the water, both inside a continuum. The fuller one gives each solute 12 explicit outer waters, beyond any that are bound to its centre. The other has no outer waters. The continuum has no hydrogen bonds, and hydrates small or highly charged ions too weakly, so without outer waters a reaction that neutralises charge is often too favourable by many powers of ten.", "structures": "The learned potential OrbMol-v2, with a cheap continuum and corrections from DFT, searched the number of bound waters, the donors, the protons' places, the shape and the conformation. The lowest forms were then relaxed in B3LYP-D4 by PySCF, in C-PCM water with SMD's radii, with def2-SVP on H to F, def2-TZVP on heavier atoms (less the main groups' f functions), and diffuse functions on N, chalcogens and halogens. They were ranked by their free energy in ωB97M-V, the main method, less 8 kJ/mol for each bound water, which is our estimate of its gain from outer waters. The lowest was given outer waters, as were any close second and any likely form with one or two more bound waters, which may last only among outer ones. The lowest of those was then taken, by that method and the potential's vibrations, or by DFT's own where those were in doubt. It's used in every method. The model with no outer waters uses the form from which that cluster was begun, which needn't be its own lowest. Except under its clusters, a species is described below as it is with no outer waters.", "outer_waters": "The learned potential searched about 250 arrangements of the outer waters on that form, and B3LYP-D4 relaxed the whole of the likeliest cluster in which the solute keeps its protons and ligands. Its vibrations are from one-sided differences of DFT's forces, less the potential's estimate of their anharmonic error. A solute X has the chemical potential of X(H₂O)₁₂, less that of (H₂O)₁₂ at a twelfth of the liquid's concentration. One minimum so stands for the liquid's many arrangements. Bound waters may come off as it relaxes, which leaves more than 12 outer ones, and those further ones are subtracted at water's own chemical potential. The solute's conformation isn't searched again among the waters, so it may keep an inner hydrogen bond that they would really open. A free ligand, or an ion with only water's ligands, usually has the mean of two or three independent searches. Any CCSD(T) value with outer waters is ωB97M-V's, plus what CCSD(T) changes in the reaction without them, in which each proton is for this counted as H₃O⁺ less H₂O. There is none if a species has another form among the waters.", "free_energies": "All methods share the terms for nuclear motion: a rigid rotor with B3LYP-D4's unscaled harmonic vibrations, from differences of its forces, with Grimme's free-rotor entropy for modes under about 100 cm⁻¹. Small imaginary wavenumbers, which waters' nearly free turns often give, count as real. The terms include the spin's multiplicity and the symmetry number, which for a complex and its clusters is that of its donors on the nearest ideal polyhedron, halved if it's chiral and its ligand isn't. A linear complex has the whole molecule's, if that is larger. Other forms, conformers and orbital degeneracy aren't counted. Solutes are at 1 mol/L, and water is the pure liquid.", "energies": "Final energies are single points by PySCF, in the def2-TZVPD basis with density fitting, in SMD's continuum of water at 25 °C, with SMD18's radii for Br and I and at least 2 Å for each metal. Elements past Kr have def2's scalar-relativistic core potentials, and there is no other relativity, no spin–orbit coupling and no counterpoise correction. The second continuum is C-PCM, with 1.2 times the van der Waals radii (1.32 Å for H, and at least 2.4 Å for metals) and no surface tensions. The values in a vacuum are on the same structures. There most ions with two or more negative charges don't bind their last electrons, which only the basis holds in. Open shells are unrestricted. Several fillings of the centre's open shell were tried where its levels lie close.", "water": "With outer waters, a water molecule's chemical potential is the step from (H₂O)₁₂ to (H₂O)₁₃, by the means of about 16 searches of each. Without them, it's that of one molecule in the continuum, at 55.34 mol/L.", "protons": "With outer waters, the proton's chemical potential is calculated, as the step from (H₂O)₁₂ to H⁺(H₂O)₁₂. Without them it isn't calculated: its hydration free energy is −1112.5 kJ/mol, which Tissandier and colleagues derived from measurements (as given by Kelly, Cramer and Truhlar, J. Phys. Chem. B 111, 408).", "electrons": "The electron is at the standard hydrogen electrode, with H₂ gas at 1 bar calculated in the same method.", "properties": "Charges, spins and Wiberg's bond orders are of ωB97M-V's orbitals in SMD, in intrinsic atomic orbitals that are built on the free atoms' Hartree–Fock orbitals. The frontier levels are that calculation's too, where the lowest empty one is often a diffuse state, and the dipole is about the centre of mass.", "tests": "Of 464 species that were searched again with twice the starts, 13 came out over 14 kJ/mol lower with outer waters, which is 2.5 powers of ten in a constant, and 13 as much higher. The largest fall was 25 kJ/mol. Of 925 searches of outer waters on ions that had several, 1 ended over 25 kJ/mol above their middle one, or the lower of two. Such a stray is left out, but wouldn't be noticed in a complex with a ligand, which nearly always has only one. In 189 reactions with no outer waters, ωB97M-V/def2-QZVPPD was 2.9 kJ/mol from the main method on average (4.2% of their free energies' mean size). In 189 reactions with no outer waters, ωB97M-V by Psi4 was 0.9 kJ/mol from the main method on average (1.3% of their free energies' mean size).", "runs": "The runs below include those on rival forms, whose warnings needn't apply to the forms that are used."}, "results": [{"model": "with 12 outer waters", "equation": "[Cu(CH₂N₅)₂(H₂O)₃] + e⁻ ⇌ [Cu(CH₂N₅)₂]⁻ + 3 H₂O", "known_error": "Against 76 potentials that were measured, or follow from measured constants, ωB97M-V's values with 12 outer waters were 0.20 V off on average (34% of their mean size), with a mean error of +0.12. The other methods' average misses were: PBE0-D3(BJ) 0.19, r²SCAN-D4 0.31, CCSD(T) 0.08 (on 12). Between like-charged cases that differ only in the ion or the ligand, the 104 changes were off by 35% of their measured mean size, and 96% of the 83 of 0.2 V or more had the right sign. Within one oxidation state, the 46 changes were off by 14% of their measured mean size, and 100% of the 35 of 0.2 V or more had the right sign. The check of ωB97M-V, whose marks were 0.3 V, 50% and 85%, was passed. For the 5 with this case's charges, the mean error was +0.05, with a standard deviation of 0.33. For the 12 with this ion, the mean error was −0.09, with a standard deviation of 0.09. Too few have this ligand to give an error for those.", "scatter": "Independent searches of one solute's outer waters scatter by about 6 kJ/mol, which here is a standard deviation of about 0.08 in the value.", "standard potential against the hydrogen electrode, in V": {"ωB97M-V": 0.45, "PBE0-D3(BJ)": 0.64, "r²SCAN-D4": 0.41}, "agreement": "The 3 methods agree in sign, and span 0.23, or 51% of ωB97M-V's value. They share the structures and the model of the water, whose errors aren't in that spread."}, {"model": "with no outer waters", "equation": "[Cu(CH₂N₅)₂(H₂O)₃] + e⁻ ⇌ [Cu(CH₂N₅)₂]⁻ + 3 H₂O", "known_error": "Against 76 potentials that were measured, or follow from measured constants, ωB97M-V's values with no outer waters were 0.47 V off on average (83% of their mean size), with a mean error of +0.43. The other methods' average misses were: PBE0-D3(BJ) 0.36, r²SCAN-D4 0.27, LC-ωPBE-D3(BJ) 0.44, CCSD(T) 0.29 (on 12). Between like-charged cases that differ only in the ion or the ligand, the 104 changes were off by 29% of their measured mean size, and 99% of the 83 of 0.2 V or more had the right sign. Within one oxidation state, the 46 changes were off by 18% of their measured mean size, and 100% of the 35 of 0.2 V or more had the right sign. The check of ωB97M-V, whose marks were 0.3 V, 50% and 85%, was missed. For the 5 with this case's charges, the mean error was +0.32, with a standard deviation of 0.23. For the 12 with this ion, the mean error was +0.38, with a standard deviation of 0.18. Too few have this ligand to give an error for those.", "standard potential against the hydrogen electrode, in V": {"ωB97M-V": 0.83, "PBE0-D3(BJ)": 0.66, "r²SCAN-D4": 0.49, "LC-ωPBE-D3(BJ)": 0.9}, "agreement": "The 4 methods agree in sign, and span 0.41, or 49% of ωB97M-V's value. They share the structures and the model of the water, whose errors aren't in that spread.", "in_another_continuum": {"ωB97M-V in C-PCM": 0.85}}], "free_energy's_parts_kJ_per_mol, with H₂ as the reductant": {"ωB97M-V energy in a vacuum": 1299.3, "ωB97M-V SMD solvation": -145.3, "the protons' cited hydration": -1112.5, "B3LYP-D4 nuclear motion, with spin and symmetry": -121.1, "total with no outer waters": -79.6, "ωB97M-V change to the model with outer waters": 35.9, "total with 12 outer waters": -43.7}, "species": [{"species": "[Cu(CH₂N₅)₂(H₂O)₃]", "spin": "doublet", "spins_tried": ["doublet"], "ωB97M-V_⟨S²⟩": 0.752, "coordination_number": 5, "shape": "square pyramidal", "opposite_each_other": ["H₂O and H₂O", "ring N (like atom 1) of CH₂N₅ and ring N (like atom 1) of CH₂N₅"], "bonds_to_the_centre": [{"donor": "ring N (like atom 1) of CH₂N₅", "B3LYP-D4_lengths_Å": [1.955, 1.959], "ωB97M-V_bond_orders": [0.27, 0.26]}, {"donor": "H₂O", "B3LYP-D4_lengths_Å": [2.062, 2.085, 2.281], "ωB97M-V_bond_orders": [0.16, 0.16, 0.07]}], "ωB97M-V_charges_e": {"Cu": 1.39, "CH₂N₅, on average": -0.75, "H₂O, on average": 0.04}, "ωB97M-V_spin_on_the_centre": 0.74, "most_positive_proton": {"on": "O", "ωB97M-V_charge_e": 0.424, "B3LYP-D4_bond_length_Å": 0.971}, "ωB97M-V_levels_eV": {"highest filled": -9.235, "lowest empty": -0.689}, "ωB97M-V_dipole_D": 14.81, "ωB97M-V_SMD_solvation_energy_kJ_per_mol": -204.0, "B3LYP-D4_zero_point_energy_kJ_per_mol": 479.5, "symmetry_number": 2, "searched": {"relaxations by the learned potential": 616, "constitutions ranked by DFT": 64, "forms that DFT began to relax": 15}, "other_forms": [{"form": "[Cu(CH₂N₅)₂(H₂O)₄]", "spin": "doublet", "shape": "octahedral", "donors": {"ring N (like atom 1) of CH₂N₅": 2, "H₂O": 4}, "free_energy_above_it_with_no_outer_waters_kJ_per_mol": {"ωB97M-V": 9.4, "PBE0-D3(BJ)": 9.0, "r²SCAN-D4": 7.3, "LC-ωPBE-D3(BJ)": 13.7}}, {"form": "[Cu(CH₂N₅)₂(H₂O)₂]", "spin": "doublet", "shape": "square planar", "donors": {"ring N (like atom 1) of CH₂N₅": 2, "H₂O": 2}, "free_energy_above_it_with_no_outer_waters_kJ_per_mol": {"ωB97M-V": 9.0, "PBE0-D3(BJ)": 5.2, "r²SCAN-D4": 9.2, "LC-ωPBE-D3(BJ)": 4.5}}], "B3LYP-D4_harmonic_wavenumbers_cm⁻¹": "38 42 56 66 81 104 108 119 146 168 175 185 200 207 214 227 295 309 322 323 336 339 344 354 392 454 464 485 552 591 694 702 724 726 734 743 751 753 798 821 867 1047 1049 1123 1130 1146 1149 1165 1169 1187 1190 1322 1323 1482 1486 1522 1544 1552 1575 1594 1610 1617 3447 3505 3512 3538 3600 3603 3637 3727 3760 3837", "B3LYP-D4_atoms_Å": "Cu 0.000 0.000 0.000; N -2.284 2.412 0.718; C -0.982 2.806 0.460; N 0.020 1.942 0.226; N 1.108 2.689 -0.039; N 0.768 3.939 0.016; N -0.539 4.057 0.331; H -2.362 1.749 1.491; H -2.912 3.202 0.863; N -2.199 -2.597 -0.357; C -0.862 -2.821 -0.656; N 0.097 -1.896 -0.482; N 1.239 -2.453 -0.928; N 0.971 -3.644 -1.364; N -0.341 -3.916 -1.207; H -2.790 -3.386 -0.618; H -2.355 -2.359 0.625; O -1.831 0.145 -0.986; O 2.041 -0.023 0.293; O -0.788 -0.397 2.103; H -2.372 0.849 -0.565; H -2.315 -0.707 -0.884; H 2.416 0.821 -0.021; H 2.414 -0.739 -0.259; H -0.717 0.386 2.671; H -1.733 -0.620 2.112", "its_clusters_with_outer_waters": [{"hydrogen_bonds_given_to_the_outer_waters": 4, "hydrogen_bonds_taken_from_them": 6, "ωB97M-V_charge_on_them_e": -0.09, "B3LYP-D4_bonds_to_the_centre_Å": {"ring N (like atom 1) of CH₂N₅": [1.972, 1.98], "H₂O": [2.029, 2.101, 2.275]}, "ωB97M-V_chemical_potential_less_that_with_no_outer_waters_kJ_per_mol": -8.0}], "the_first_cluster's_B3LYP-D4_atoms_Å": "Cu 0.000 0.000 0.000; N -1.974 2.474 1.150; C -0.737 2.834 0.683; N 0.151 1.968 0.159; N 1.203 2.706 -0.233; N 0.958 3.947 0.026; N -0.250 4.077 0.607; H -1.975 1.601 1.686; H -2.481 3.227 1.609; N -2.397 -2.407 -0.176; C -1.155 -2.693 -0.708; N -0.093 -1.874 -0.609; N 0.899 -2.453 -1.307; N 0.449 -3.557 -1.808; N -0.836 -3.748 -1.457; H -3.083 -3.136 -0.365; H -2.368 -2.199 0.825; O -1.873 0.292 -0.908; O 1.903 -0.213 0.672; O -0.958 -0.120 2.060; H -2.355 1.018 -0.467; H -2.408 -0.521 -0.755; H 2.584 0.140 0.042; H 2.147 -1.147 0.932; H -0.240 0.248 2.627; H -1.093 -1.041 2.384; O -1.194 -2.643 3.057; H -1.940 -2.853 3.638; H -0.983 -3.482 2.564; O -2.341 -6.024 -1.805; H -3.055 -5.835 -2.433; H -1.793 -5.190 -1.771; O 2.446 -2.620 1.652; H 1.871 -3.294 1.258; H 2.061 -2.440 2.549; O -0.578 -4.938 1.792; H -1.425 -5.300 1.422; H -0.007 -4.796 1.022; O 2.634 6.054 0.863; H 2.120 5.343 0.407; H 2.528 6.839 0.304; O 1.319 -1.903 4.042; H 0.394 -2.153 3.818; H 1.347 -0.930 3.921; O 1.709 3.398 4.060; H 1.316 4.194 3.622; H 2.655 3.597 4.133; O 0.619 5.628 2.837; H 0.084 5.184 2.141; H 1.381 5.967 2.319; O 3.385 1.181 -1.084; H 4.227 1.526 -0.751; H 2.713 1.878 -0.870; O 1.340 0.807 3.240; H 1.472 1.755 3.484; H 1.745 0.677 2.358; O -2.951 -5.925 0.853; H -3.639 -5.254 0.978; H -2.829 -5.985 -0.129; O 1.855 -5.351 -3.444; H 1.385 -4.696 -2.868; H 2.658 -4.893 -3.732"}, {"species": "[Cu(CH₂N₅)₂]⁻", "spin": "singlet", "coordination_number": 2, "shape": "linear", "bonds_to_the_centre": [{"donor": "ring N (like atom 1) of CH₂N₅", "B3LYP-D4_lengths_Å": [1.882, 1.882], "ωB97M-V_bond_orders": [0.29, 0.29]}], "ωB97M-V_charges_e": {"Cu": 0.65, "CH₂N₅, on average": -0.83}, "most_positive_proton": {"on": "N", "ωB97M-V_charge_e": 0.337, "B3LYP-D4_bond_length_Å": 1.017}, "ωB97M-V_levels_eV": {"highest filled": -8.671, "lowest empty": 1.065}, "ωB97M-V_dipole_D": 8.49, "ωB97M-V_SMD_solvation_energy_kJ_per_mol": -256.9, "B3LYP-D4_zero_point_energy_kJ_per_mol": 277.6, "symmetry_number": 2, "searched": {"relaxations by the learned potential": 616, "constitutions ranked by DFT": 52, "forms that DFT began to relax": 15}, "other_forms": [{"form": "[Cu(CH₂N₅)₂]⁻", "spin": "singlet", "shape": "linear", "donors": {"ring N (like atom 2) of CH₂N₅": 1, "ring N (like atom 1) of CH₂N₅": 1}, "free_energy_above_it_with_no_outer_waters_kJ_per_mol": {"ωB97M-V": 2.4, "PBE0-D3(BJ)": 1.8, "r²SCAN-D4": 0.5, "LC-ωPBE-D3(BJ)": 3.2}}], "B3LYP-D4_harmonic_wavenumbers_cm⁻¹": "13 37 38 119 120 185 198 212 281 294 315 320 352 448 458 532 535 667 668 758 759 773 773 1034 1034 1090 1092 1123 1124 1163 1166 1182 1182 1331 1332 1484 1484 1549 1551 1619 1622 3545 3547 3650 3651", "B3LYP-D4_atoms_Å": "Cu 0.000 0.000 0.000; N 0.045 -2.240 2.552; C -0.454 -0.979 2.752; N -0.543 -0.027 1.801; N -1.153 1.032 2.397; N -1.407 0.718 3.626; N -0.986 -0.537 3.895; H 0.710 -2.338 1.789; H 0.327 -2.729 3.398; N -1.391 -0.726 -3.012; C -0.092 -0.298 -2.940; N 0.546 0.039 -1.801; N 1.778 0.468 -2.181; N 1.858 0.389 -3.469; N 0.707 -0.087 -3.991; H -1.634 -1.218 -3.869; H -1.758 -1.171 -2.175", "forms_compared_with_outer_waters": {"about": "Each is from its own search, and as DFT left it. Their free energies are by ωB97M-V and the learned potential's vibrations, and are unsure by about 10 kJ/mol. ", "forms": [{"form": "[Cu(CH₂N₅)₂]⁻", "spin": "singlet", "shape": "linear", "donors": {"ring N (like atom 1) of CH₂N₅": 2}, "free_energy_kJ_per_mol": 0}, {"form": "[Cu(CH₂N₅)₂]⁻", "spin": "singlet", "shape": "linear", "donors": {"ring N (like atom 2) of CH₂N₅": 1, "ring N (like atom 1) of CH₂N₅": 1}, "free_energy_kJ_per_mol": 2}, {"form": "[Cu(CH₂N₅)₂(H₂O)]⁻", "spin": "singlet", "shape": "T-shaped", "donors": {"ring N (like atom 1) of CH₂N₅": 2, "H₂O": 1}, "free_energy_kJ_per_mol": 7}]}, "its_clusters_with_outer_waters": [{"hydrogen_bonds_given_to_the_outer_waters": 2, "hydrogen_bonds_taken_from_them": 7, "ωB97M-V_charge_on_them_e": -0.43, "B3LYP-D4_bonds_to_the_centre_Å": {"ring N (like atom 1) of CH₂N₅": [1.881, 1.883]}, "ωB97M-V_chemical_potential_less_that_with_no_outer_waters_kJ_per_mol": -6.2}], "the_first_cluster's_B3LYP-D4_atoms_Å": "Cu 0.000 0.000 0.000; N 1.499 -1.834 2.369; C 0.509 -0.974 2.725; N -0.150 -0.168 1.867; N -1.079 0.474 2.604; N -0.992 0.079 3.828; N -0.011 -0.833 3.955; H 2.003 -1.622 1.503; H 2.070 -2.195 3.127; N -1.868 0.740 -2.762; C -0.535 0.437 -2.890; N 0.269 0.115 -1.860; N 1.497 -0.072 -2.390; N 1.432 0.142 -3.662; N 0.178 0.465 -4.021; H -2.357 0.791 -3.654; H -2.367 0.149 -2.074; O -2.512 -2.841 2.921; H -1.809 -2.544 3.519; H -3.180 -2.109 2.924; O -4.403 -0.849 2.886; H -4.165 -0.322 3.688; H -4.205 -0.246 2.149; O -3.505 0.742 4.984; H -3.732 1.562 4.487; H -2.569 0.552 4.739; O 3.024 -1.084 -0.185; H 2.626 -0.733 -1.014; H 3.602 -0.371 0.127; O -2.233 2.912 -0.909; H -2.118 2.266 -1.647; H -2.814 3.601 -1.263; O -4.285 2.828 3.290; H -3.954 2.389 2.468; H -3.784 3.655 3.351; O -3.227 -0.792 -0.696; H -3.257 -0.105 0.002; H -2.663 -1.514 -0.333; O -0.253 0.982 -6.726; H -0.137 0.784 -5.760; H -0.413 0.119 -7.135; O -1.726 -2.921 0.306; H -0.765 -2.807 0.264; H -1.943 -2.905 1.273; O -3.255 1.393 1.165; H -2.930 1.984 0.444; H -2.448 1.152 1.690; O 0.568 -2.103 6.356; H -0.062 -2.836 6.422; H 0.349 -1.661 5.493; O 3.273 0.048 -5.785; H 2.730 0.370 -6.521; H 2.662 0.070 -5.006"}], "run_times": ["a search by a learned potential (OrbMol-v2, with a cheap continuum), with single points and forces by B3LYP-D4 in C-PCM water in PySCF, 4 runs (23 to 29 atoms): 661 to 1,645 s each on 16 vCPUs (AMD EPYC, Intel Xeon).", "relaxation of the likeliest forms by B3LYP-D4 in C-PCM water, in PySCF, 2 runs (29 atoms): 1,311 to 1,953 s each on 16 vCPUs (AMD EPYC).", "a search by a learned potential (OrbMol-v2, with a cheap continuum), with single points by B3LYP-D4 in C-PCM water in PySCF (3 atoms): 18 s on 8 vCPUs (AMD EPYC).", "relaxation of the likeliest forms by B3LYP-D4 in C-PCM water, in PySCF (3 atoms): 17 s on 4 vCPUs (AMD EPYC).", "vibrations by B3LYP-D4 in C-PCM water, in PySCF, 2 runs (2 to 3 atoms): 5 to 7 s each on 4 vCPUs (AMD EPYC).", "def2-TZVPD single points in PySCF, in four functionals in SMD water, and in ωB97M-V also in C-PCM and a vacuum, 6 runs (2 to 17 atoms): 5 to 708 s each on 4 vCPUs (AMD EPYC, Intel Xeon).", "def2-TZVPD single points in PySCF, in four functionals in SMD water, and in ωB97M-V also in C-PCM and a vacuum, 8 runs (23 to 29 atoms): 1,201 to 1,533 s each on 8 vCPUs (AMD EPYC, Intel Xeon).", "vibrations by B3LYP-D4 in C-PCM water, in PySCF, 2 runs (26 to 29 atoms): 850 to 1,623 s each on 32 vCPUs (AMD EPYC).", "vibrations by B3LYP-D4 in C-PCM water, in PySCF, 3 runs (17 to 23 atoms): 410 to 1,387 s each on 16 vCPUs (AMD EPYC).", "a search of outer waters by a learned potential (OrbMol-v2, with a cheap continuum), 5 runs (53 to 65 atoms): 604 to 1,611 s each on 32 vCPUs (AMD EPYC, Intel Xeon).", "relaxation with outer waters by B3LYP-D4 in C-PCM water, in PySCF, 2 runs (62 to 65 atoms): 1,651 to 2,227 s each on 32 vCPUs (AMD EPYC).", "def2-TZVPD single points in PySCF, in three functionals in SMD water, 4 runs (53 to 62 atoms): 913 to 1,475 s each on 32 vCPUs (AMD EPYC).", "def2-TZVPD single points in PySCF, in three functionals in SMD water (65 atoms): 2,086 s on 60 vCPUs (AMD EPYC).", "vibrations with outer waters by B3LYP-D4 in C-PCM water, in PySCF, 9 runs (53 to 62 atoms): 1,430 to 4,725 s each on 32 vCPUs (AMD EPYC).", "relaxation of the likeliest forms by B3LYP-D4 in C-PCM water, in PySCF, 2 runs (20 to 23 atoms): 806 to 819 s each on 8 vCPUs (AMD EPYC, Intel Xeon).", "a search for forms with more bound waters by a learned potential (OrbMol-v2, with a cheap continuum), with single points by B3LYP-D4 in C-PCM water in PySCF (23 atoms): 157 s on 8 vCPUs (AMD EPYC).", "relaxation with outer waters by B3LYP-D4 in C-PCM water, in PySCF, 3 runs (53 to 56 atoms): 1,212 to 1,920 s each on 16 vCPUs (AMD EPYC, Intel Xeon).", "relaxation by B3LYP-D4 in C-PCM water, in PySCF (2 atoms): 17 s on 4 vCPUs (AMD EPYC)."]}